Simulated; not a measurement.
{"series": "The Σ9 (110)/(-7-78)[1-10] asymmetric tilt boundary in bcc crystals", "what_changes": "the crystal", "about": "These values are gathered from the members' own records, and the series may have further members that aren't given here. A pair of members is compared in the methods that have both. The methods disagree on it if two put it in opposite orders, each by more than any stated margin, and it's otherwise too close to tell if one is within that margin. Signs are counted likewise. A percentage is null where the mean size is within the margin. Agreement between methods doesn't show that they're right.", "quantities": [{"quantity": "the boundary's energy, in J/m²", "methods_and_checks": ["DFT at 0 K in the DFT code, on the lowest form that a search with potentials found, but for any that was set aside. r²SCAN relaxed it, and PBEsol and RPBE are single points, scaled to their own bulk volumes. The parted faces keep the boundary's repeat, with no larger reconstruction, and may keep part of the boundary. This sort missed its lab check, of clean boundaries in metals. The median of three of our higher-energy boundaries stood for a polycrystal. The energies were measured hot, and ours are at 0 K. Works of separation are unchecked."], "members": [{"member": "Mo", "r²SCAN": 2.262, "PBEsol": 2.215, "RPBE": 2.028}, {"member": "Ta", "note": "The grains are distorted even in their middles (an atom's neighbours lie up to 0.19 Å from their places), so the two boundaries interact. ", "r²SCAN": 1.39, "PBEsol": 1.45, "RPBE": 1.28}, {"member": "W", "r²SCAN": 2.96, "PBEsol": 2.814, "RPBE": 2.613}], "agreement": {"margin": 0.02, "all methods": {"on_each_member's_sign": {"agree": 3, "disagree": 0}, "on_each_pair's_order": {"agree": 3, "disagree": 0}}, "PBEsol against r²SCAN": {"on_each_member's_sign": {"agree": 3, "disagree": 0}, "on_each_pair's_order": {"agree": 3, "disagree": 0}, "mean_difference": -0.0443, "mean_absolute_difference_as_percent_of_the_mean_size": 3.8, "mean_absolute_difference_in_changes_between_members_as_percent_of_their_mean_size": 13.1}, "RPBE against r²SCAN": {"on_each_member's_sign": {"agree": 3, "disagree": 0}, "on_each_pair's_order": {"agree": 3, "disagree": 0}, "mean_difference": -0.23, "mean_absolute_difference_as_percent_of_the_mean_size": 10.5, "mean_absolute_difference_in_changes_between_members_as_percent_of_their_mean_size": 15.1}}}, {"quantity": "the work of separation, in J/m²", "methods_and_checks": ["DFT at 0 K in the DFT code, on the lowest form that a search with potentials found, but for any that was set aside. r²SCAN relaxed it, and PBEsol and RPBE are single points, scaled to their own bulk volumes. The parted faces keep the boundary's repeat, with no larger reconstruction, and may keep part of the boundary. This sort missed its lab check, of clean boundaries in metals. The median of three of our higher-energy boundaries stood for a polycrystal. The energies were measured hot, and ours are at 0 K. Works of separation are unchecked."], "members": [{"member": "Mo", "r²SCAN": 4.0, "PBEsol": 4.27, "RPBE": 3.43}, {"member": "Ta", "note": "The grains are distorted even in their middles (an atom's neighbours lie up to 0.19 Å from their places), so the two boundaries interact. ", "r²SCAN": 4.14, "PBEsol": 4.16, "RPBE": 3.53}, {"member": "W", "r²SCAN": 4.53, "PBEsol": 4.75, "RPBE": 3.94}], "agreement": {"margin": 0.04, "all methods": {"on_each_member's_sign": {"agree": 3, "disagree": 0}, "on_each_pair's_order": {"agree": 2, "disagree": 1}}, "PBEsol against r²SCAN": {"on_each_member's_sign": {"agree": 3, "disagree": 0}, "on_each_pair's_order": {"agree": 2, "disagree": 1}, "mean_difference": 0.17, "mean_absolute_difference_as_percent_of_the_mean_size": 4.0, "mean_absolute_difference_in_changes_between_members_as_percent_of_their_mean_size": 47.2}, "RPBE against r²SCAN": {"on_each_member's_sign": {"agree": 3, "disagree": 0}, "on_each_pair's_order": {"agree": 3, "disagree": 0}, "mean_difference": -0.59, "mean_absolute_difference_as_percent_of_the_mean_size": 14.0, "mean_absolute_difference_in_changes_between_members_as_percent_of_their_mean_size": 7.5}}}, {"quantity": "the excess volume, in Å³/Å²", "methods_and_checks": ["DFT at 0 K in the DFT code, on the lowest form that a search with potentials found, but for any that was set aside. r²SCAN relaxed it, and PBEsol and RPBE are single points, scaled to their own bulk volumes. The parted faces keep the boundary's repeat, with no larger reconstruction, and may keep part of the boundary. This sort missed its lab check, of clean boundaries in metals. The median of three of our higher-energy boundaries stood for a polycrystal. The energies were measured hot, and ours are at 0 K. Works of separation are unchecked."], "members": [{"member": "Mo", "r²SCAN": 0.27}, {"member": "Ta", "note": "The grains are distorted even in their middles (an atom's neighbours lie up to 0.19 Å from their places), so the two boundaries interact. ", "r²SCAN": 0.18}, {"member": "W", "r²SCAN": 0.31}]}]}